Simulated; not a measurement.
{"formula": "UO2Cl2", "space_group": "Pnma", "property": "point defect", "of": {"defect": "Cl vacancy"}, "method": {"name": "HSE06 supercell at one k-point, with the atoms held where r²SCAN left them after a search in PBEsol, and corrected for its size", "program": "VASP 6.6.1, with our DFT code for the band gap and the permittivities, and pydefect 0.10.1 for the correction", "known_error": "Seven anion vacancies' levels were 0.5 eV from measured ones on average."}, "notes": ["Charges from +1 to −1 were calculated, in a supercell of 60 atoms whose images lie 10.3 Å apart. There, at one mean-value k-point, away from Γ, VASP relaxed five defect structures with PBEsol, and then, with r²SCAN, the best at each charge that the defect held. A relaxation stops, often at its first step in the second functional, once it is predicted to gain under 4 meV more in the first or 8 meV in the second, and that gain is counted. One that runs out of steps may have up to 50 meV left. The size correction (after Kumagai and Oba) uses a static permittivity of 5.3 to 14.3 by axis.", "Only the nearest neighbours are listed, so longer bonds may be left out.", "The remaining notes are on the crystal's structure and ground state.", "Where empty 5f levels set the gap, that in r²SCAN can be far narrower than a hybrid functional's, and we haven't tested it against measurement.", "With spin–orbit coupling a gap in r²SCAN is usually too narrow, so it needn't be nearer the real one than the gap without."], "caution": "Some of these results are doubtful; see the notes after them.", "values": {"host_band_gap_eV": 3.43, "stable_charges": [1, 0], "further_charges_may_be_stable": true, "transition_levels": [{"charges": "+1/0", "above_valence_band_eV": 2.62, "below_conduction_band_eV": 0.81}]}, "structure": {"cell": {"a": 5.792, "b": 8.471, "c": 8.79}, "sites": [["U", "4c", 0.0665, 0.25, 0.0699], ["O", "4c", 0.2999, 0.25, 0.9449], ["O", "4c", 0.3334, 0.25, 0.2908], ["Cl", "8d", 0.1824, 0.558, 0.1256]], "relaxed_in": "r²SCAN", "starting_structure": "a measured one from the Crystallography Open Database"}, "ground_state": {"method": "r²SCAN", "program": "our DFT code", "energy_above_hull_meV_per_atom": 0, "magnetic_order": "none"}, "notes_on_the_results": {"notes": ["VASP then ran HSE06 on two of the defect's structures and on the perfect cell, with the atoms held. Those are the states that were stable in r²SCAN or might become so, and the hybrid hasn't tested any other charge. The valence-band top is the perfect cell's highest level, moved by r²SCAN's step from its k-point to the true top, and the gap of 3.4 eV is HSE06's by our DFT code. These values leave out spin–orbit coupling, which narrows the ground state's gap by 0.34 eV.", "As the Fermi level rises through the gap, the defect's charge goes from +1 to 0. (+1/0) lies 2.62 eV above the valence-band top and 0.81 eV below the conduction-band bottom. No negative state was found to be stable in the gap (but no starting structure put a second electron into the first one's distortion).", "Counting from the valence-band top, the study from r²SCAN's energies, in the same gap, has (+1/0) at 2.46 eV. That study's energy at a charge of 0 isn't plain r²SCAN's, whose self-interaction tends to spread a carrier. The trapped electron's energy is taken from its orbital, as calculated in the same structure without that carrier.", "At a charge of +1, one Cl atom nearby moves 1.0 Å, to lie between two empty sites, and then has 2 U at 2.68 Å and 3 O at 3.08 to 3.19 Å. At a charge of 0, with one unpaired electron and 89% of the atoms' spin on one U, its 2 nearest U (at first 2.74 to 2.77 Å away) move about 0.25 Å outwards, its 4 nearest O (at first 3.11 to 3.29 Å away) move by up to 0.3 Å outwards, and its 2 nearest Cl (at first 3.21 to 3.25 Å away) move by 0.1 to 0.7 Å inwards.", "At a charge of 0, HSE06 leaves a force of 1.6 eV/Å, net of any in the perfect cell, on an atom, so that state might gain up to some tenths of an eV by relaxing. With self-interaction taken out, the study in r²SCAN traps an electron 0.97 eV from the conduction-band bottom, at a charge of 0. Methods can differ by half an eV or more on such a carrier, even on one structure.", "Much of the conduction-band bottom lies on U, whose 5f levels r²SCAN misplaces, so the defect's levels are less sure than usual.", "HSE06 often makes so wide a gap too narrow, by a few tenths of an eV or, in the widest, by over 2 eV, so levels may lie further from one edge or both than is given, and one just inside the true gap may be missed."]}, "run_times": {"this_property": ["Our DFT code, r²SCAN single point (20 atoms, 24 k-points): 41 s on 4 vCPUs (AMD EPYC).", "Our DFT code, HSE06 single point with band energies (20 atoms, 36 k-points, bands at 3 k-points): 5.5 min on 16 vCPUs (Intel Xeon).", "Our DFT code, r²SCAN single point with band energies (20 atoms, 54 k-points, bands at 4 k-points): 10 s on 4 vCPUs (AMD EPYC).", "Our DFT code, r²SCAN DFPT Γ-point phonons, permittivity and Born charges with their ground state (20 atoms, 54 k-points, 96-point k-mesh for the field's response in a reduced basis): 18 min on 16 vCPUs (Intel Xeon).", "pydefect, finite-size charge corrections, 9 runs: 2 to 4 s each on 4 vCPUs, summing to 24 s.", "Its runs, timed or not, include those on the perfect crystal, and the semilocal search for the defect's structures."]}}